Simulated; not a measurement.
{"formula": "RhCuSi", "space_group": "P4/nmm", "property": "orbital make-up of the electronic states", "method": {"name": "r²SCAN, with Löwdin's projections of the states", "program": "our DFT code", "known_error": "In our tests on 61 crystals, our DFT code and VASP agreed within 0.05 eV on a centre and 1 point on a share nine times in ten, but another choice of orbitals often changes a share by 10 to 60% of itself, and typically moves a centre by 0.1 eV, or by 0.3 for an early metal's d and 0.7 for a metal's p."}, "notes": ["Our DFT code projects the states on free atoms' orbitals, made orthogonal by Löwdin's method, and our own script averages over energy, so counts and shares are approximate.", "A shell's centre is the mean energy of the middle 80% of its filled states, over all its element's atoms, and its marks are the means around their 10% and 90% points. Its count includes its share of the bonds, so a formally empty shell has one too.", "Energies are from the Fermi level, and states are counted down to −12 eV, or −17 for Si 3p. A shell may have gaps between its marks, so its centre is a mean and needn't be a level. Weight in a distant band can pull a mark far out, and the centre too.", "Densities of states are of both spins, and are converged to about 5%, except beside narrow peaks and in dips. Those at the Fermi level are averaged over about 0.1 eV, so beside a steep edge they take in its tail.", "The rest of the states lies in shells that aren't named, such as most elements' outer s, or in no orbital, as between the atoms. Most metals' empty p shells aren't projected on, so their neighbours' counts and shares take in part of that weight."], "structure": {"origin_choice": 2, "cell": {"a": 3.49, "c": 6.179}, "sites": [["Rh", "2c", 0.25, 0.25, 0.3514], ["Cu", "2a", 0.75, 0.25, 0], ["Si", "2c", 0.25, 0.25, 0.7266]], "relaxed_in": "r²SCAN", "starting_structure": "a calculated one from the Alexandria database"}, "values": {"filled_shells": {"Rh 4d": {"electrons_per_atom": 8.5, "centre_eV": -3.3, "lower_mark_eV": -6.0, "upper_mark_eV": -1.4}, "Cu 3d": {"electrons_per_atom": 9.7, "centre_eV": -4.3, "lower_mark_eV": -5.8, "upper_mark_eV": -2.8}, "Si 3p": {"electrons_per_atom": 2.9, "centre_eV": -5.04, "lower_mark_eV": -7.5, "upper_mark_eV": -1.5}}, "states_at_the_fermi_level_per_eV_per_atom": 0.13, "mean_states_per_eV_per_atom_in_ranges_from_the_fermi_level": {"−1.5 to 0 eV": 0.34, "−0.3 to 0 eV": 0.12, "0 to 0.3 eV": 0.15, "0 to 1.5 eV": 0.32}, "shares_at_the_fermi_level_percent": {"Si 3p": 38, "Rh 4d": 36, "Cu 3d": 10, "the rest": 16}, "states_at_the_fermi_level_per_eV_per_atom_of_its_element": {"Rh 4d": 0.14, "Cu 3d": 0.038, "Si 3p": 0.15}}, "ground_state": {"method": "r²SCAN", "program": "our DFT code", "energy_above_hull_meV_per_atom": 35, "magnetic_order": "none"}, "notes_on_the_results": {"notes": ["Within 1.5 eV of the Fermi level the density of states, per eV and atom and averaged over about 0.1 eV, is highest (1.19) at the lower end of that range. Within 1.5 eV of the Fermi level it is lowest (0.098) at −0.35 eV."]}, "run_times": {"this_property": ["Our DFT code, r²SCAN single point with density of states (6 atoms, 600 k-points, 3,971-point k-mesh for the density of states): 29 s on 4 vCPUs (AMD EPYC)."]}}